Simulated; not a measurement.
{"formula": "CsFeInF6", "space_group": "C2", "property": "effective masses", "method": {"name": "r²SCAN+U without spin–orbit coupling or phonons, as the bare bands' conductivity masses, averaged over each edge's carriers at 300 K", "program": "The DFT code and BoltzTraP2 26.3.1"}, "notes": ["A carrier's mass is the harmonic mean over directions.", "The distance to the next band is the least at one k-point, among the states within 0.1 eV of the edge.", "A density-of-states mass is that of one band with both spins which would hold as many carriers.", "Spin–orbit coupling on its heavy atoms can change the masses markedly.", "The moments are held in their order, which a real crystal may have lost at 300 K. Another order, even of nearly the same energy, can halve or double a heavy mass.", "Values are capped at 50 mₑ. A heavier mass is only rough, and the interpolation's noise can make it far too light.", "These masses can depend strongly on the U, and with the same U two codes differed by a quarter in one of our tests. Real carriers in such a crystal may hop as small polarons, which are left out.", "Coordinates of k are in the reciprocal axes of the conventional cell.", "The remaining notes are on the crystal's structure and ground state.", "The crystal's structure is within 0.1 Å of space group P312.", "In our tests on five chlorides and bromides, the gap in r²SCAN with a U was up to 1.5 eV too narrow. We have tested no fluoride, whose gap may be several eV too narrow.", "r²SCAN+U can choose the wrong magnetic order, or give one to a crystal that really has none.", "With a U, an order of the d orbitals can distort a crystal far more than it really does."], "caution": "Some of these results are doubtful; see the notes after them.", "structure": {"cell": {"a": 5.612, "b": 9.834, "c": 6.42, "beta": 90.04}, "sites": [["Cs", "2a", 0, 0, 0], ["Fe", "2b", 0, 0.3337, 0.5], ["In", "2b", 0, 0.6665, 0.5], ["F", "4c", 0.1105, 0.4989, 0.3238], ["F", "4c", 0.1872, 0.1909, 0.327], ["F", "4c", 0.19, 0.8031, 0.3175]], "relaxed_in": "r²SCAN+U (U = 2.5 eV on Fe)", "starting_structure": "a calculated one from the Alexandria database"}, "values": {"electron_mass_mₑ": 0.64, "electron_masses_by_direction_mₑ": {"along b": 0.59, "along a": 0.6, "along c": 0.75}, "electron_density_of_states_mass_mₑ": 0.4, "effective_density_of_conduction_states_at_300_K_per_cm3": 6.4e+18, "conduction_bottom_at": "Γ", "distance_to_the_next_conduction_band_of_its_spin_eV": 3.18, "distance_to_the_conduction_bottom_of_the_other_spin_eV": 0.12, "hole_mass_mₑ": "over 50", "hole_masses_by_direction_mₑ": {"along a": 45, "along b": "over 50", "along c": "over 50"}, "hole_density_of_states_mass_mₑ": 24, "effective_density_of_valence_states_at_300_K_per_cm3": 2.9e+21, "valence_top_at": "near k = (0.58, 0, 0.23)", "distance_to_the_next_valence_band_of_its_spin_eV": "over 3", "distance_to_the_valence_top_of_the_other_spin_eV": 1.95}, "ground_state": {"method": "r²SCAN+U", "program": "dft", "energy_above_hull_meV_per_atom": 28, "magnetic_order": "ferromagnetic", "kind_of_order_is_decided_in_this_method": false}, "notes_on_the_results": {"notes": ["Holes, whose edge lies at a point near k = (0.58, 0, 0.23): 44.8 mₑ along a, 150 along b and 6900 along c, with a harmonic mean of 100. Their density-of-states mass, that of one band with both spins which would hold as many carriers as all their valleys do, is 24.0 mₑ. At the edge's own wavevector, the next band of its spin lies 3.98 eV lower. Among the states within 0.1 eV of the edge, that vertical distance falls to about 3.85 eV. The other spin's edge lies about 1.95 eV lower.", "The remaining notes are on the crystal's structure and ground state.", "The crystal's relaxation began in space group P312 with 9 atoms in the primitive cell, and didn't keep that symmetry.", "The magnetic order is undecided, since the lowest states are too close to rank with confidence.", "The gap depends on the order: in r²SCAN+U and on the same k-points, another state, with opposed spins and no net moment, has a gap that is 0.07 eV wider."], "on_the_method": {"known_error": "We have no test on magnets or on bands as narrow as its holes', whose masses depend strongly on the functional and the U, and whose real carriers often hop as small polarons."}}, "run_times": {"this_property": ["r²SCAN+U single point with band energies, 6 runs (9 atoms, 240 k-points, spin-polarised): from 18 s (bands at 1 k-point) to 70 s (bands at 320 k-points) on 16 vCPUs, summing to 4.0 min.", "BoltzTraP2, band interpolation and Boltzmann transport (9 atoms, 3 bands, 331 irreducible k-points): 5 s on 4 vCPUs (AMD EPYC).", "Together these used 65 vCPU-minutes."]}}